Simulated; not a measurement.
{"material": "amorphous SiO₂/largely crystalline HfO₂ with an oxide layer of 50% Ce and 50% Sc", "family": "dipole layers between amorphous silica and largely crystalline hafnia", "design": {"dopant": "Sc", "codopant": "Ce", "share": 50}, "added_cations_1e14_per_cm2": {"Ce": 3.63, "Sc": 3.63}, "method": "Learned potentials made this structure. NEP89 quenched the two films, and PET-MAD relaxed them, and then, with every mass set to 25 u, melted the middle of the stack at 5000 K, held it at 3200 K for 4.5 ps, cooled it to 1400 K in 9 ps and then to 100 K, and relaxed it. r²SCAN at 500 eV (PAW, Γ point, dipole correction) then relaxed it for up to 12 steps, towards 0.12 eV/Å. Atoms tagged 0 stayed where the potentials put them, and those tagged 2 moved as one body. The undoped stacks' and crystalline oxides' values were calculated beforehand in the DFT code, with the same PAW files. A threshold shift is the vacuum step of a blank, which is the same stack with a layer of HfO₂, less this stack's.", "check_against_measurements": "This method missed its check: for six elements, differences between mean shifts were 0.32 V off, where 0.25 was allowed and predicting no change gives 0.44. That supports a large change's direction, and not its size. The other quantities are unchecked. No measured shift was compared for Ce. Measured with Sc alone, in other stacks: −0.05 V for a whole film of its oxide, with fixed charge taken out (Adachi et al., ECS Transactions 11(4), 157, 2007).", "limits": "There is no silicon channel, gate metal or fixed charge, and the layer was put at the interface by hand. The potentials have no explicit long-range electrostatics. PET-MAD's energies favour large dipoles more than r²SCAN's do, so it probably exaggerates differences between layers. The slab's free faces can set its gap. The melt's height is fixed by an assumed volume for each oxide, which the added thickness mostly repeats.", "note": "This is one small glass. Its step scatters from glass to glass by 0.6 to 1.2 V, depending on the layer, so only the mean of many is a prediction. A state's shares are as the DFT code divides it among the atoms, and another division would give other shares.", "zero_of_the_shifts": "The blank only adds HfO₂ to HfO₂, which should shift nothing, yet its vacuum step lies 0.26 ± 0.05 V from that of the stack with no layer, for an unknown cause. So the zero of these shifts is unsure by about that much, and those from the blank were mostly more negative than the measured ones.", "threshold_shift_of_all_cells_V": {"mean": -0.417, "standard_error": 0.062, "cells": 126, "mean_from_the_stack_with_no_layer": -0.152}, "r2SCAN": {"vacuum_step_hafnia_less_silica_eV": -1.447, "slab_gap_eV": 1.929, "highest_filled_state_shares": {"O": 0.94, "Si": 0.01, "Hf": 0.02, "Ce": 0.02, "Sc": 0.01}, "lowest_empty_state_shares": {"O": 0.04, "Si": 0.0, "Hf": 0.0, "Ce": 0.96, "Sc": 0.0}, "threshold_shift_V": 0.713, "largest_force_left_eV_per_angstrom": 0.042, "dopants": {"Ce": {"effective_coordination_number": 5.2, "oxygen_bond_angstrom": 2.218, "share_of_its_oxygens_on_Si": 0.5, "share_of_its_oxygens_on_Hf": 0.33}, "Sc": {"effective_coordination_number": 4.98, "oxygen_bond_angstrom": 2.088, "share_of_its_oxygens_on_Si": 0.43, "share_of_its_oxygens_on_Hf": 0.48}}, "Si_O_Si_bridges": 41, "oxygens_on_one_Si": 14, "O_O_bonds": 0}, "structure_from_the_learned_potentials": {"cell_angstrom": [10.5, 10.5, 29.0], "elements": "O O Si O O O O O O O Si O O O Si Si O O Si Si O O Si Si O O Si O Si Si O Si Si Si Si Si O Si Si O Si O Si O O O O O Si O O O O O O Si O O O O O O O Si O O Si O O O O O O Hf Hf Hf O O O Hf O O O O O Hf O O O Hf Hf Hf O O O Hf O O O O O Hf O O O O O O O Hf O O O O Hf O Hf O O Hf Hf O O O Hf O O O O O Hf O Hf Hf Hf Hf O Hf O O O Hf O Hf O O O Ce Ce Sc O O O O O O Sc Ce Sc O Sc Ce O O O O", "tags": "1010001011010010111101101000001110001111111110101111000010000010000101112211222121112211111212222121121221212212111112122111222222211112111222211111111111111111111111", "positions_angstrom": [[8.878, 8.955, 10.035], [10.096, 2.97, 6.1], [10.128, 9.316, 13.578], [10.276, 7.886, 8.223], [8.275, 9.634, 7.579], [0.673, 5.413, 7.341], [8.046, 4.98, 10.417], [6.567, 9.819, 5.434], [1.197, 6.35, 9.801], [6.041, 8.611, 14.606], [7.968, 6.648, 6.448], [8.677, 7.323, 16.268], [10.433, 0.871, 7.644], [6.603, 4.826, 8.44], [5.21, 4.658, 16.222], [10.237, 1.318, 6.089], [3.707, 3.94, 16.176], [7.158, 0.271, 11.547], [8.302, 1.389, 11.615], [2.223, 5.6, 10.808], [8.426, 7.992, 5.593], [3.624, 2.21, 11.162], [4.715, 2.958, 12.129], [3.906, 7.888, 7.998], [3.426, 6.581, 11.327], [9.047, 0.356, 5.465], [1.273, 0.52, 8.475], [5.052, 3.951, 6.619], [8.095, 9.594, 5.966], [8.754, 8.41, 8.531], [5.669, 3.873, 11.073], [4.7, 7.512, 10.829], [3.124, 2.721, 9.725], [2.573, 0.771, 5.935], [4.541, 2.48, 7.07], [5.128, 10.182, 6.1], [2.295, 1.992, 14.792], [0.763, 1.805, 14.267], [10.152, 9.737, 10.724], [8.545, 9.49, 13.841], [6.456, 4.982, 10.11], [5.136, 8.453, 12.066], [0.12, 4.37, 12.505], [2.755, 4.303, 9.964], [0.837, 3.051, 13.181], [2.347, 10.496, 7.371], [5.274, 1.69, 13.022], [4.578, 6.407, 7.85], [9.002, 3.734, 10.009], [10.232, 3.891, 11.031], [5.868, 6.449, 10.451], [8.143, 2.417, 10.354], [7.896, 7.128, 8.018], [5.435, 1.147, 6.782], [3.135, 2.264, 6.274], [9.962, 4.317, 7.062], [9.744, 0.689, 11.28], [4.354, 2.448, 8.676], [2.32, 7.533, 7.76], [6.473, 6.124, 6.091], [8.878, 5.3, 6.338], [1.109, 0.936, 5.254], [4.21, 8.356, 9.523], [0.96, 6.769, 8.235], [9.624, 3.639, 8.508], [4.681, 8.892, 6.985], [5.628, 5.337, 7.242], [1.853, 1.869, 9.19], [3.78, 10.468, 5.176], [0.051, 8.894, 12.054], [8.716, 4.295, 16.352], [0.876, 9.966, 9.655], [5.807, 5.649, 21.814], [7.062, 2.147, 23.395], [8.86, 3.775, 18.355], [6.104, 2.151, 19.606], [8.53, 5.651, 22.0], [5.808, 2.148, 21.813], [5.77, 0.398, 23.77], [3.302, 7.526, 18.34], [5.768, 7.404, 23.77], [1.981, 0.372, 20.014], [3.556, 0.243, 16.444], [9.923, 5.711, 18.178], [0.515, 3.9, 23.762], [9.646, 7.399, 22.288], [10.229, 2.315, 15.354], [9.898, 7.456, 20.145], [1.127, 5.284, 15.376], [3.456, 0.447, 18.529], [8.702, 0.427, 18.381], [7.064, 9.146, 23.395], [7.19, 0.375, 19.811], [3.282, 2.15, 22.009], [5.81, 9.144, 21.812], [9.644, 3.899, 22.287], [0.516, 0.399, 23.762], [7.183, 7.162, 19.47], [8.532, 9.148, 22.001], [4.691, 3.88, 20.125], [10.028, 2.129, 18.238], [4.394, 7.402, 22.3], [8.718, 0.315, 16.337], [8.211, 7.397, 23.818], [2.956, 3.899, 23.822], [2.136, 9.234, 18.073], [5.768, 3.902, 23.77], [1.93, 3.897, 19.959], [8.209, 3.899, 23.814], [1.807, 9.148, 23.395], [9.938, 3.924, 20.129], [0.514, 7.399, 23.762], [10.017, 9.191, 18.167], [3.22, 9.244, 14.106], [5.912, 5.566, 19.716], [2.258, 2.1, 18.199], [0.894, 2.146, 19.729], [0.558, 5.643, 21.806], [7.544, 2.155, 18.026], [1.808, 5.647, 23.394], [7.063, 5.649, 23.395], [3.212, 7.632, 16.242], [4.725, 0.443, 20.17], [7.256, 4.063, 19.608], [9.645, 0.4, 22.289], [3.28, 9.152, 22.009], [2.955, 0.4, 23.824], [3.28, 5.651, 22.008], [0.554, 2.147, 21.807], [8.211, 0.398, 23.817], [4.396, 0.4, 22.301], [9.914, 0.381, 20.149], [8.839, 7.542, 18.318], [0.795, 9.207, 19.745], [6.113, 9.101, 19.622], [4.396, 3.902, 22.298], [6.414, 0.578, 15.059], [9.758, 5.726, 15.41], [4.65, 7.252, 20.036], [0.557, 9.144, 21.807], [8.528, 2.148, 22.001], [1.809, 2.149, 23.394], [2.954, 7.399, 23.823], [0.9, 5.648, 19.685], [0.506, 0.235, 13.913], [7.457, 9.161, 17.962], [0.288, 8.271, 14.637], [8.117, 2.162, 15.264], [4.571, 1.725, 15.338], [6.155, 10.168, 13.027], [6.123, 3.382, 15.764], [1.914, 7.482, 19.876], [3.999, 3.914, 13.239], [1.474, 5.281, 12.242], [5.278, 5.207, 17.783], [8.374, 2.103, 13.08], [2.433, 4.093, 14.501], [4.403, 7.486, 14.202], [7.672, 9.197, 15.698], [9.58, 5.102, 13.491], [3.342, 3.791, 18.438], [1.958, 9.345, 15.718], [2.473, 5.663, 18.27], [4.801, 2.052, 18.103], [5.355, 5.87, 15.203], [4.688, 9.145, 18.302]]}, "structure_after_r2SCAN": {"cell_angstrom": [10.5, 10.5, 29.0], "elements": "O O Si O O O O O O O Si O O O Si Si O O Si Si O O Si Si O O Si O Si Si O Si Si Si Si Si O Si Si O Si O Si O O O O O Si O O O O O O Si O O O O O O O Si O O Si O O O O O O Hf Hf Hf O O O Hf O O O O O Hf O O O Hf Hf Hf O O O Hf O O O O O Hf O O O O O O O Hf O O O O Hf O Hf O O Hf Hf O O O Hf O O O O O Hf O Hf Hf Hf Hf O Hf O O O Hf O Hf O O O Ce Ce Sc O O O O O O Sc Ce Sc O Sc Ce O O O O", "tags": "1010001011010010111101101000001110001111111110101111000010000010000101112211222121112211111212222121121221212212111112122111222222211112111222211111111111111111111111", "positions_angstrom": [[8.92, 8.904, 10.052], [10.096, 2.97, 6.1], [10.765, 9.149, 13.421], [10.276, 7.886, 8.223], [8.275, 9.634, 7.579], [0.673, 5.413, 7.341], [8.138, 4.884, 10.422], [6.567, 9.819, 5.434], [1.199, 6.346, 9.792], [6.608, 8.439, 14.248], [7.968, 6.648, 6.448], [9.188, 7.189, 16.073], [10.433, 0.871, 7.644], [6.603, 4.826, 8.44], [5.761, 4.579, 16.058], [10.237, 1.318, 6.089], [4.232, 3.922, 15.975], [7.256, 0.178, 11.647], [8.431, 1.254, 11.596], [2.28, 5.584, 10.717], [8.426, 7.992, 5.593], [3.657, 2.294, 11.188], [4.836, 3.024, 12.067], [3.906, 7.888, 7.998], [3.507, 6.538, 11.193], [9.047, 0.356, 5.465], [1.273, 0.52, 8.475], [5.052, 3.951, 6.619], [8.095, 9.594, 5.966], [8.754, 8.41, 8.531], [5.792, 3.813, 10.971], [4.778, 7.457, 10.728], [3.137, 2.716, 9.721], [2.573, 0.771, 5.935], [4.541, 2.48, 7.07], [5.128, 10.182, 6.1], [2.794, 1.915, 14.634], [1.29, 1.63, 14.074], [10.27, 9.609, 10.675], [9.248, 9.342, 13.843], [6.56, 4.953, 10.078], [5.254, 8.376, 11.946], [0.366, 4.176, 12.441], [2.779, 4.305, 9.842], [1.237, 2.901, 13.024], [2.347, 10.496, 7.371], [5.383, 1.772, 12.98], [4.578, 6.407, 7.85], [9.076, 3.624, 10.025], [10.345, 3.721, 11.008], [5.981, 6.417, 10.432], [8.262, 2.266, 10.319], [7.896, 7.128, 8.018], [5.435, 1.147, 6.782], [3.135, 2.264, 6.274], [9.962, 4.317, 7.062], [9.865, 0.521, 11.322], [4.354, 2.448, 8.676], [2.32, 7.533, 7.76], [6.473, 6.124, 6.091], [8.878, 5.3, 6.338], [1.109, 0.936, 5.254], [4.276, 8.375, 9.493], [0.96, 6.769, 8.235], [9.624, 3.639, 8.508], [4.681, 8.892, 6.985], [5.628, 5.337, 7.242], [1.863, 1.838, 9.236], [3.78, 10.468, 5.176], [0.415, 8.715, 11.861], [9.182, 4.044, 16.224], [0.931, 9.898, 9.576], [6.422, 5.463, 21.596], [7.677, 1.961, 23.178], [9.42, 3.577, 18.192], [6.674, 1.978, 19.403], [9.145, 5.465, 21.783], [6.423, 1.962, 21.596], [6.385, 0.212, 23.553], [3.889, 7.335, 18.134], [6.383, 7.218, 23.552], [2.559, 0.188, 19.812], [4.068, 0.12, 16.323], [10.461, 5.536, 17.922], [1.13, 3.714, 23.544], [10.261, 7.214, 22.071], [10.717, 2.006, 15.168], [10.503, 7.266, 19.911], [1.556, 5.178, 15.31], [4.02, 0.26, 18.369], [9.254, 0.242, 18.204], [7.679, 8.96, 23.178], [7.767, 0.19, 19.629], [3.897, 1.964, 21.792], [6.425, 8.959, 21.594], [10.259, 3.714, 22.07], [1.131, 0.213, 23.545], [7.773, 6.979, 19.294], [9.147, 8.963, 21.784], [5.277, 3.7, 19.914], [10.588, 1.939, 18.033], [5.009, 7.216, 22.082], [9.114, 0.162, 16.184], [8.826, 7.212, 23.601], [3.571, 3.714, 23.604], [2.71, 9.032, 17.858], [6.383, 3.716, 23.553], [2.51, 3.734, 19.756], [8.824, 3.714, 23.596], [2.422, 8.962, 23.178], [10.538, 3.758, 19.916], [1.129, 7.214, 23.545], [10.58, 9.021, 17.943], [4.055, 9.337, 14.021], [6.505, 5.405, 19.529], [2.838, 1.939, 17.999], [1.469, 1.971, 19.509], [1.173, 5.458, 21.588], [8.099, 1.979, 17.87], [2.423, 5.461, 23.176], [7.678, 5.464, 23.178], [3.828, 7.451, 16.003], [5.321, 0.261, 19.96], [7.826, 3.898, 19.42], [10.26, 0.214, 22.072], [3.895, 8.966, 21.792], [3.57, 0.214, 23.607], [3.895, 5.465, 21.79], [1.17, 1.962, 21.59], [8.826, 0.212, 23.599], [5.011, 0.214, 22.083], [10.51, 0.194, 19.939], [9.396, 7.388, 18.118], [1.376, 9.018, 19.518], [6.684, 8.918, 19.415], [5.011, 3.716, 22.081], [6.763, 0.45, 14.855], [10.178, 5.53, 15.37], [5.234, 7.084, 19.829], [1.172, 8.959, 21.59], [9.143, 1.963, 21.784], [2.424, 1.963, 23.176], [3.569, 7.214, 23.605], [1.467, 5.484, 19.457], [1.186, 0.058, 13.654], [8.015, 8.968, 17.793], [1.055, 8.112, 14.396], [8.575, 1.989, 15.123], [5.039, 1.667, 15.3], [6.005, 10.104, 12.954], [6.631, 3.261, 15.675], [2.517, 7.301, 19.673], [4.271, 4.156, 13.097], [1.606, 5.204, 12.152], [5.786, 5.122, 17.617], [8.612, 2.079, 12.986], [2.798, 4.0, 14.417], [4.977, 7.26, 14.036], [8.16, 9.032, 15.452], [9.87, 4.837, 13.515], [3.907, 3.645, 18.27], [2.59, 9.238, 15.503], [3.005, 5.495, 18.046], [5.36, 1.884, 17.897], [6.105, 5.778, 15.072], [5.258, 8.969, 18.089]]}, "run_times": ["melt and quench of 2 cells with the learned potential PET-MAD, 64 runs (166 atoms): 2,159 to 4,455 s each on 4 vCPUs (AMD EPYC, Intel Xeon).", "r²SCAN relaxation, 127 runs (166 atoms): 387 to 5,953 s each on 16 vCPUs (AMD EPYC, Intel Xeon).", "HSE06 single point, 4 runs (166 atoms): 468 to 1,099 s each on 16 vCPUs (AMD EPYC, Intel Xeon)."]}